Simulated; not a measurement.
{"step": "AlH3(N(CH3)3)* → AlH2(N(CH3)3)* + H*", "covered_by": "CH3CH(CH3)O*, 5 in the cell, or 3.6 a nm²", "face": "Al₃Ti(110)", "about": "Part of a network of reactions for the thermal atomic layer deposition of Al3Ti on itself. The slab was cut from the crystal at rev-vdW-DF2's lattice (a = 3.833, c = 8.610 Å), and is 8.1 Å thick, with its lowest 57% of atoms held and Al outermost. In rev-vdW-DF2 it had the lowest surface energy of 23 endings of 9 low-index faces that aren't polar, each in its smallest cell, at chemical potentials midway between those of the film's equilibria with its two neighbouring solids. In rev-vdW-DF2's tests of this slab with Cl, CO and an adatom, a finer k-mesh than the energies' moved an energy of adsorption by up to 0.03 eV (1.9%), a wider cell (where the site was the same) by 0.007 eV (0.5%), and more held layers by 0.07 eV (4.5%), where the percentages are of those energies' mean size.", "method": "Plane-wave PAW DFT in our DFT code. rev-vdW-DF2 made the structures and vibrations, from starts that learned potentials proposed, and r²SCAN+rVV10, optB88-vdW and RPBE are single points on those structures. optB88-vdW is close kin to rev-vdW-DF2, so their agreement shows little. RPBE has no dispersion, so it binds large fragments too weakly, to the slab and to each other. A star marks what is adsorbed. Energies are electronic, with no zero-point energy unless they say so. PET-MAD ran with D3 dispersion. The slab is Al66Ti18, with its lowest 48 atoms held, in a cell of 1.40 nm² by 27.5 Å, with a dipole correction. Its k-mesh is 2×2 shifted for structures and 3×3 shifted for energies, which are extrapolated from a Gaussian smearing of 0.2 eV. Each energy had a search for lower electronic states. rev-vdW-DF2's also tested for a magnet, and the other methods have spin only where it found one. In a bond or a structure the slab's atoms are marked (s) and the layer's (l), and z is from the slab's highest atom under the layer alone. Atoms count as bonded within 1.22 times the sum of their covalent radii plus 0.1 Å, and hollows of different stacking aren't told apart. Wavenumbers are with the slab held still, so by the reduced mass the stretch of a bond to one of its atoms is too low, by up to about half where that atom is much the lighter. The layer is held still too, so the stretch of a heavy atom's bond to one of its light atoms can be several times too low. The layer's copies are spectators, and whatever the equation names is added to them. Every structure has that same count, which stay whole on the slab but are arranged anew, and its energy is taken against the layer alone, as its own search arranged it, which needn't be the lowest way. What is added can squeeze the spectators into the rest of a small cell, which can cost more than on a wide face at this coverage. Only a metal atom that is added, bare or in a complex, may bond to spectators, and not if one of its ligands is their like. Any other bond to one counts as another species, and so as another step. Whether such a layer would form, or last at a process's temperature, isn't tested here. Each reactant and product is at its lowest found, in a cell of its own with the whole layer. But AlH3(N(CH3)3)* was sought by landing the free molecule, so a lower form may lie behind a barrier. A path may pass through such a form, and the values still count from the given one.", "the_layer_alone_in_rev-vdW-DF2": {"copies_by_their_bonds": {"O to 2 Al": 5}}, "search": "The learned potential PET-MAD began 18 scans and 40 guesses with the bonds half made, tried tops in 80 further arrangements of the spectators, and refined the lowest. DFT tried 3 of its lowest paths, and a lower one may exist. Moves between sites, of the spectators too, are taken to be faster than the step.", "known_errors": ["Against 15 barriers of small molecules on Ru, Rh, Ir and NiAl, derived from measurements (three are those of functionals that match molecular beams, one of them RPBE), the mean absolute error was 0.41 eV (46% of the mean size) in rev-vdW-DF2, 0.50 (55%) in r²SCAN+rVV10, 0.35 (39%) in optB88-vdW and 0.16 (18%) in RPBE. On average rev-vdW-DF2 put the 7 from the gas 0.56 eV (77%) too low, the 5 splittings on the surface 0.29 eV (31%) too low and the 3 recombinations 0.28 eV (22%) too high. In rev-vdW-DF2, 29 differences between them of over 0.2 eV (0.87 on average) were 58% off, and 86% had the right sign. So rev-vdW-DF2 missed our pass mark (0.2 eV and 25%, with differences under 50% off and 85% right in sign). RPBE met it. Trends between faces are barely tested. No measured case had a halogen, a precursor or a large ligand, or was on Mo or a silicide.", "In all 26 whole reactions that were checked against tabulated enthalpies (of metal halides, carbonyls and RuO₄), all four methods put the way from the gaseous precursor to the film too far uphill, by a mean 1.6 to 1.9 eV a molecule (47% to 57% of the mean size). Their spread doesn't show this error, and how it's shared among the steps is unknown.", "That check is of clean faces. Among spectators only two values were checked, water's binding among O on Ru and CO's barrier to burning among O on Rh (with 0.44 of a layer, against the measured 0.5), and the mean absolute error was 0.18 eV (20% of the mean size) in rev-vdW-DF2, 0.33 (37%) in r²SCAN+rVV10, 0.18 (21%) in optB88-vdW and 0.27 (30%) in RPBE. These are too few for a pass.", "A lower arrangement may exist. A fragment that is no step's reactant has seldom had such a start.", "Of 161 random states and tops on covered faces, a search twice as long from another seed found one lower by over 0.1 eV for 29 (18%), by 1.12 eV at most, and only a higher one for 25. It found one for 1 of the 2 that had none.", "In 14 random cases with no spin in the narrower cells, VASP's r²SCAN+rVV10 gave the saddles' heights over their two ends within 0.008 eV of this program's on average (1.0% of their mean size), and 0.04 eV at worst."], "outcome": "The top is a saddle that was converged on DFT's forces, with a negative curvature along its mode. DFT relaxations from its two sides gave the structures before and after it. Those could stop at 0.05 eV/Å, so either may be a shelf and no true minimum.", "top_above_the_reactants_eV": {"covered": {"rev-vdW-DF2": 0.05, "r²SCAN+rVV10": 0.09, "optB88-vdW": 0.04, "RPBE": -0.21, "range": "0.30 eV, of values near zero (0.05 eV without RPBE)"}, "clean": {"rev-vdW-DF2": 0.06, "r²SCAN+rVV10": 0.06, "optB88-vdW": 0.11, "RPBE": 0.15}}, "top_above_the_free_molecule_eV": {"covered": {"rev-vdW-DF2": -0.74, "r²SCAN+rVV10": -0.93, "optB88-vdW": -0.75, "RPBE": 1.11, "range": "2.04 eV, 231% of their mean size (0.19 eV without RPBE)", "signs": "differ, but only by RPBE's"}, "clean": {"rev-vdW-DF2": -1.4, "r²SCAN+rVV10": -1.62, "optB88-vdW": -1.27, "RPBE": -0.47}}, "rise_of_the_top_from_the_clean_face_eV": {"rev-vdW-DF2": 0.66, "r²SCAN+rVV10": 0.69, "optB88-vdW": 0.52, "RPBE": 1.58, "range": "1.06 eV, 123% of their mean size (0.17 eV without RPBE)", "signs": "agree"}, "entrance": "PET-MAD pressed the molecule through the layer onto the slab and lifted it off in several ways, and DFT relaxed only the highest point of the lowest one or two, with the height of its centre held and springs that keep its bonds from stretching far, which can raise it. A point whose layer then moved by over 0.8 Å is passed over, so the easiest way in may be lower. It lay 5.7 Å from the slab, and at -0.19 eV against the free molecule in rev-vdW-DF2. So no clear barrier over the gas was seen, but the potential may hide one further in. The layer moved by up to 0.4 Å in that relaxation, so a point further in may lie higher.", "rates": {"about": "By transition-state theory, at kT/h over the highest in free energy of the top and the two sides, with no tunnelling, diffusion or count of equivalent paths. Where two fragments meet, a constant is per site, and is to be multiplied by both coverages. The adsorbate's atoms vibrate harmonically on a rigid slab, with imaginary modes and those under 50 cm⁻¹ raised to that, which understates the entropy of what is loosely bound. They leave out the layer's own vibrations and the entropy of its arrangements. The products apart have no energy here, so no rise to them is counted.", "°C": [200, 300, 400], "forward": {"rev-vdW-DF2_zero_point_change_to_the_top_eV": -0.07, "rev-vdW-DF2_prefactor_over_the_top_at_300_°C_per_s": "1.4e+13", "log10_rate_constant_per_s": {"rev-vdW-DF2": [13.0, 13.1, 13.1], "r²SCAN+rVV10": [12.9, 13.0, 13.1], "optB88-vdW": [13.0, 13.1, 13.1], "RPBE": [13.0, 13.1, 13.1], "range": [0.1, 0.1, 0.0], "range_without_RPBE": [0.1, 0.1, 0.0]}}, "from_the_gas": {"about": "Of an ideal gas that is trapped at every collision, and then either leaves or takes this step, on 15 sites a nm². It assumes a free way to where the path begins, which may be a ready hole in the layer, so the real chance may be orders of magnitude lower.", "collisions_per_site_and_s_at_10_Pa": [8600.0, 7800.0, 7200.0], "log10_chance_per_collision_if_the_way_in_is_free": {"rev-vdW-DF2": [0.0, -0.1, -0.3], "r²SCAN+rVV10": [0.0, 0.0, 0.0], "optB88-vdW": [0.0, -0.1, -0.3], "RPBE": [-20.4, -17.7, -15.8], "range": [20.4, 17.7, 15.8], "range_without_RPBE": [0.0, 0.1, 0.3]}}}, "in_rev-vdW-DF2": {"apart": {"AlH3(N(CH3)3)*": "Al to 3 Al and 1 Ti; H to 1 Al and 1 Ti; H to 1 Al", "H*": "H to 1 Al and 1 Ti"}, "along_the_path": {"before": {"eV_against_the_top_on_the_structures_mesh": -0.03, "parting_Al1–H17_Å": 1.87, "bonded": "Al to 2 Al and 1 Ti; H to 1 Al (×2); H to 1 Al and 1 Ti"}, "top": {"eV_against_the_top_on_the_structures_mesh": 0.0, "parting_Al1–H17_Å": 2.25, "bonded": "Al to 2 Al and 1 Ti; H to 1 Al (×2); H to 1 Al and 1 Ti"}, "after": {"eV_against_the_top_on_the_structures_mesh": -0.01, "parting_Al1–H17_Å": 2.59, "bonded": "Al to 2 Al and 1 Ti; H to 1 Al (×2); H to 2 Al and 1 Ti"}}, "at_the_top": {"bonds_to_the_slab_Å": {"Al1–Al(s)": [2.63, 2.73], "Al1–Ti(s)": [2.66], "H15–Al(s)": [1.87], "H16–Al(s)": [1.93], "H17–Al(s)": [1.87], "H17–Ti(s)": [1.89]}, "own_bonds_Å": {"Al1–N6": 2.12, "C2–N6": 1.48, "N6–C7": 1.48, "N6–C11": 1.48, "Al1–H15": 1.74, "Al1–H16": 1.73}, "bader_charge_e": -1.16, "bader_charges_e": {"Al1": 1.37, "C2": 0.29, "N6": -1.12, "C7": 0.29, "C11": 0.25}, "work_function_eV": {"the_layer_alone": 2.86, "with_it": 2.6}, "wavenumbers_cm-1": "307i 79 83 115 136 161 187 242 252 293 303 316 327 416 449 485 500 613 761 818 861 988 998 1035 1052 1083 1101 1214 1231 1238 1280 1288 1293 1384 1392 1416 1426 1431 1438 1446 1448 1471 2898 2908 2915 2995 3000 3007 3035 3058 3085", "to_the_nearest_spectators_Å": ["H14–O(l) 2.02", "H9–H(l) 2.08", "H13–H(l) 2.21"], "structure_Å": "Al1 0.00 0.00 1.29; C2 -0.21 -0.24 4.20; H3 -1.24 0.11 4.05; H4 -0.17 -1.32 4.03; H5 0.10 -0.02 5.24; N6 0.68 0.46 3.25; C7 0.60 1.91 3.51; H8 0.95 2.12 4.54; H9 1.24 2.43 2.79; H10 -0.43 2.25 3.39; C11 2.09 0.04 3.45; H12 2.39 0.24 4.50; H13 2.72 0.64 2.78; H14 2.20 -1.02 3.20; H15 -1.14 1.28 1.57; H16 -0.79 -1.47 1.74; H17 1.83 -0.69 0.17; Ti(s) 0.73 -0.12 -1.27; Al(s) -0.72 -2.29 -0.01; Al(s) -0.76 2.13 -0.05; Al(s) 2.10 -2.53 0.22; O(l) 1.88 -2.61 2.00; H(l) 0.63 4.15 1.80; H(l) 4.70 -0.04 2.06"}}, "notes": ["Where a top lies below the reactants or the products, the barrier is only the rise to the higher of those.", "In RPBE the reactant lies above the free molecule at this structure, so barriers and rates from that state mean little there."], "run_times": ["a search for a fragment's layers with the learned potential PET-MAD (216 atoms): 9,091 s on 16 vCPUs (AMD EPYC).", "anneals by molecular dynamics, and relaxations with a learned potential, and not DFT (139 atoms): 122 s on one shared H100.", "relaxations with a learned potential, and not DFT (139 atoms): 2 s on one shared H100.", "rev-vdW-DF2 relaxation of a slab in our DFT code, 5 runs (139 atoms): 170 to 388 s each on 16 vCPUs (AMD EPYC, Intel Xeon).", "rev-vdW-DF2 single point on a slab in our DFT code, with a search for lower electronic states, 3 runs (139 to 156 atoms): 31 to 278 s each on 16 vCPUs (AMD EPYC).", "a search for a fragment's poses with the learned potential PET-MAD (101 atoms): 839 s on 16 vCPUs (AMD EPYC).", "a search for a step's saddles with the learned potential PET-MAD, 2 runs (101 to 156 atoms): 947 to 2,113 s each on 16 vCPUs (AMD EPYC).", "a search for a fragment's poses among spectators with the learned potential PET-MAD (156 atoms): 2,276 s on 16 vCPUs (Intel Xeon).", "rev-vdW-DF2 search for a saddle and its ends in our DFT code, with the learned potential PET-MAD choosing the steps (156 atoms): 757 s on 16 vCPUs (AMD EPYC).", "r²SCAN+rVV10 single point on a slab in our DFT code, with a search for lower electronic states, 2 runs (139 to 156 atoms): 195 to 449 s each on 16 vCPUs (AMD EPYC, Intel Xeon).", "optB88-vdW single point on a slab in our DFT code, with a search for lower electronic states, 2 runs (139 to 156 atoms): 57 to 83 s each on 16 vCPUs (AMD EPYC).", "RPBE single point on a slab in our DFT code, with a search for lower electronic states, 2 runs (139 to 156 atoms): 39 to 63 s each on 16 vCPUs (AMD EPYC, Intel Xeon).", "rev-vdW-DF2 force constants of an adsorbate by finite differences in our DFT code, 3 runs (156 atoms): 411 to 1,299 s each on 16 vCPUs (AMD EPYC, Intel Xeon)."]}